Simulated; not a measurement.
{"formula": "VPd9Ag2", "space_group": "P4/mmm", "property": "altermagnetism and spin splitting", "method": {"name": "r²SCAN", "program": "dft", "known_error": "Its classing of a given order agreed with a second analysis for all 137 antiferromagnets in our tests, so it is as sure as the calculated order and structure."}, "notes": ["In the calculated order, spins are opposed in all of the V–V pairs at 3.92 Å and in none at 5.55 Å. The real crystal's pattern can be another.", "The remaining notes are on the crystal's structure and ground state.", "r²SCAN can give a metal moments that are too large, or that the real one lacks, and can choose the wrong order."], "structure": {"cell": {"a": 3.922, "c": 11.814}, "sites": [["V", "1a", 0, 0, 0], ["Pd", "1c", 0.5, 0.5, 0], ["Pd", "2e", 0, 0.5, 0.5], ["Pd", "2h", 0.5, 0.5, 0.3282], ["Pd", "4i", 0, 0.5, 0.1577], ["Ag", "2g", 0, 0, 0.3313]], "relaxed_in": "r²SCAN", "starting_structure": "a calculated one from the Alexandria database"}, "values": {"is_altermagnet": false, "largest_spin_moment_within_a_sphere_μB": 1.58}, "ground_state": {"method": "r²SCAN", "program": "dft", "energy_above_hull_meV_per_atom": 26, "magnetic_order": "antiferromagnetic"}, "notes_on_the_results": {"notes": ["It isn't an altermagnet, since a translation takes one spin's atoms to the other's, which makes the two spins' bands the same at every k-point. None of the orders that were searched is one."]}}